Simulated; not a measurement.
{"formula": "K2ZnGeBr6", "space_group": "R3", "property": "relaxed structure and formation energy", "method": {"name": "r²SCAN+rVV10", "program": "dft"}, "notes": ["A learned potential took the relaxation's first steps, and DFT finished it. No distortion of lower symmetry was looked for, except any that an order of spins or orbitals brings, so the crystal may be unstable against one.", "The hull is built from a list of measured and predicted phases of these elements, in the same method. Most of those were relaxed by a learned potential and then loosely by DFT, which in a few left the potential's cell as it was.", "A label such as K1 counts that element's sites, in the structure's order.", "The formation energy is relative to bcc K, hcp Zn, diamond Ge and solid Br₂.", "Our list of phases has no other structure of this formula, so none was compared.", "The gap of a halide in r²SCAN+rVV10 is typically 25 to 35% too narrow, by our tests."], "caution": "Some of these results are doubtful; see the notes after them.", "values": {"formation_energy_eV_per_atom": -1.232, "energy_above_hull_meV_per_atom": 60, "cohesive_energy_eV_per_atom": 2.88, "band_gap_eV": 2.99, "gap_is_direct": false, "least_direct_gap_eV": 3.04, "density_g_per_cm3": 3.43, "volume_Å3_per_atom": 33.71, "magnetic_order": "none", "dimensions_of_bonding": 3, "is_polar": true, "nearest_neighbours_Å": {"Zn–Br": 2.33, "Ge–Br": 2.54, "K–Br": 3.27}, "neighbours": {"K1": "6 Br (3 at 3.27 and 3 at 3.35 Å)", "K2": "6 Br (3 at 3.28 and 3 at 3.34 Å) [KBr₆ octahedron, angles 74 to 107°]", "Zn": "3 Br at 2.33 Å [ZnBr₃, with angles of 118°]", "Ge": "6 Br (3 at 2.54 and 3 at 3.30 Å) [GeBr₃ trigonal pyramid]", "Br1": "1 Zn at 2.33 Å, 2 K at 3.28 and 3.35 Å and 1 Ge at 3.30 Å", "Br2": "1 Ge at 2.54 Å and 2 K at 3.27 and 3.34 Å"}, "lowest_mixture_of_other_formulas": [{"formula": "K3Ge2Br7", "space_group": "P2_1/c", "share_of_atoms": 0.6, "formation_energy_eV_per_atom": -1.308, "structure_is_by_analogy": true}, {"formula": "ZnBr2", "space_group": "I4_1/acd", "share_of_atoms": 0.225, "formation_energy_eV_per_atom": -1.011, "structure_is_from": "the Materials Project"}, {"formula": "K2ZnBr4", "space_group": "P2_1", "share_of_atoms": 0.175, "formation_energy_eV_per_atom": -1.598, "structure_is_from": "the Materials Project"}], "energy_above_that_mixture_meV_per_atom": 60}, "structure": {"cell": {"a": 7.551, "c": 20.482}, "sites": [["K", "3a", 0, 0, 0], ["K", "3a", 0, 0, 0.4882], ["Zn", "3a", 0, 0, 0.2316], ["Ge", "3a", 0, 0, 0.765], ["Br", "9b", 0.0697, 0.3325, 0.8807], ["Br", "9b", 0.0908, 0.7497, 0.3708]], "relaxed_in": "r²SCAN+rVV10", "before_relaxation": {"source": "a calculated one from the Alexandria database", "space_group": "R3", "cell": {"a": 7.675, "c": 23.238}, "sites": [["K", "3a", 0, 0, 0], ["K", "3a", 0, 0, 0.49], ["Zn", "3a", 0, 0, 0.2323], ["Ge", "3a", 0, 0, 0.7819], ["Br", "9b", 0.0521, 0.3407, 0.8953], ["Br", "9b", 0.0738, 0.7181, 0.3941]]}}, "notes_on_the_results": {"notes": ["The crystal's relaxation moved far from the starting structure.", "Through its 3 Br, Zn shares corners with 3 Ge. Through its 6 Br, Ge shares corners with 3 Zn. That count leaves out K.", "No moments survive from a start with parallel spins.", "The band gap is indirect, from a point near k = (0.42, −0.25, 1.44) to the zone-boundary point k = (0, 0, 1.5). The least direct gap lies at the zone-boundary point k = (0, 0, 1.5). Here k is in the reciprocal axes of the conventional cell."], "on_the_method": {"known_error": "On compounds with a large volume per atom in our tests, it missed measured formation enthalpies by 0.06 eV per atom and volumes by 1.7% on average. Its competing phases and elements may have used any of our builds. Put on one zero, their energies agreed within 0.13 meV per atom in nine of ten, but about one magnetic run in fifty ended in another state."}}, "run_times": {"relaxation_and_ground_state": ["The learned potential PET-MAD, first guess at the structure, which DFT may not use (10 atoms): 10 s on 4 vCPUs (AMD EPYC).", "r²SCAN+rVV10 single point, 2 runs (10 atoms): 16 s (25 k-points, spin-polarised) and 22 s (5×5×5 k-mesh) on 4 vCPUs (Intel Xeon).", "r²SCAN+rVV10 relaxation, 2 runs (10 atoms): 17 s (3×3×3 k-mesh, 2 steps) and 19 s (25 k-points, 8 steps) on 4 vCPUs (Intel Xeon).", "r²SCAN+rVV10 single point with band energies (10 atoms, 3×3×3 k-mesh, bands at 52 k-points): 5 s on 16 vCPUs (AMD EPYC).", "r²SCAN+rVV10 single point with band energies, 2 runs (10 atoms, 3×3×3 k-mesh): 16 s (bands at 15 k-points) and 18 s (bands at 19 k-points) on 4 vCPUs (Intel Xeon).", "Together these used 9.2 vCPU-minutes."]}}